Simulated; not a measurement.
{"formula": "NiIrSi2", "space_group": "Pmm2", "property": "electric field gradients and quadrupole couplings", "method": {"name": "r²SCAN", "program": "our DFT code", "known_error": "These runs use's own PAW data, which differ from the ground state's."}, "notes": ["The gradients are for atoms at rest. Vzz is the tensor's principal value of largest size. A coupling is the size of eQVzz/h, for the isotope's tabulated quadrupole moment Q (Stone, IAEA, INDC(NDS)-0833, 2021). A site's number counts its element's sites in the structure's order.", "Spin–orbit coupling is left out, which can move the gradients at and beside Ir. In our tests it moved some heavy elements' by next to nothing, and Bi's in Bi₂Se₃ by over half."], "caution": "Some of these results are doubtful; see the notes after them.", "structure": {"cell": {"a": 2.908, "b": 3.475, "c": 4.936}, "sites": [["Ni", "1a", 0, 0, 0], ["Ir", "1d", 0.5, 0.5, 0.3469], ["Si", "1a", 0, 0, 0.5357], ["Si", "1d", 0.5, 0.5, 0.848]], "relaxed_in": "r²SCAN", "starting_structure": "a calculated one from the Alexandria database"}, "values": {"sites": {"Ni": {"Vzz_1e21_V_per_m2": 2.42, "asymmetry": 0.92, "isotope": "61Ni", "quadrupole_coupling_size_MHz": 9.47, "highest_NQR_line_MHz": 5.37}, "Ir": {"Vzz_1e21_V_per_m2": -13.5, "asymmetry": 0.81, "Vzz_axis": "along c (towards a neighbouring Si)", "isotope": "191Ir", "quadrupole_coupling_size_MHz": 267, "highest_NQR_line_MHz": 147}, "Si1": {"Vzz_1e21_V_per_m2": 2.77, "asymmetry": 0.76}, "Si2": {"Vzz_1e21_V_per_m2": -3.17, "asymmetry": 0.84}}}, "ground_state": {"method": "r²SCAN", "program": "our DFT code", "energy_above_hull_meV_per_atom": 140, "magnetic_order": "none"}, "notes_on_the_results": {"notes": ["By Löwdin's projections in our DFT code, Ir's d orbitals hold 8.14 electrons, and dxy + dx²−y² − (dxz + dyz)/2 − dz² is +0.01, with z along the axis of Vzz. These counts move charge from anions to cations, so they compare only between sites with like neighbours, and to about 0.03 electron. A positive imbalance makes Vzz more positive, but uneven p orbitals, which aren't counted, often outweigh it.", "The gradient at Ir is less sure than the known error says.", "The gradient at Ni is less sure than the known error says. In our repeats of gradients over 0.3 × 10²¹ V/m² that passed our other checks, our DFT code's and VASP's sizes differed by over a quarter at 17 of 48 sites of Ni, against 4% of the sites of most other elements.", "At Ni, Si1 and Si2, a coarser mesh of k-points may change the gradient by up to a quarter, or by 0.04 × 10²¹ V/m² where it is small.", "Where the asymmetry is near 1, Vzz's sign and axis say little.", "The remaining notes are on the crystal's structure and ground state.", "Another structure of this formula, one from our own calculations in space group Pmn2_1, lies 140 meV per atom below the crystal."]}, "run_times": {"this_property": ["Our DFT code, r²SCAN single point with electric field gradients (4 atoms, 19,872 k-points): 2.5 min on 4 vCPUs (Intel Xeon).", "Our DFT code, r²SCAN single point with electric field gradients on a coarser k-mesh as a check (4 atoms, 7,752 k-points): 35 s on 4 vCPUs (Intel Xeon).", "Our DFT code, r²SCAN single point (4 atoms, 4,160 k-points): 77 s on 4 vCPUs (Intel Xeon).", "Together these used 17 vCPU-minutes."]}}